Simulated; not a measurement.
{"property": "adsorption energy", "adsorbate": "GaCl3", "adsorbate_name": "gallium trichloride", "adsorbate_formula": "Cl3Ga", "surface": "bare NiSi(010), in the setting Pnma, whose b is the shortest axis", "series": ["Adsorption of compounds of Ga on bare NiSi(010), in the setting Pnma, whose b is the shortest axis, changing the ligands", "Adsorption of the compounds MCl3 on bare NiSi(010), in the setting Pnma, whose b is the shortest axis, changing the central atom M", "Adsorption of GaCl3 on bare silicides and aluminides, changing the compound"], "definition": "The energy of the slab with one adsorbate, less those of the relaxed clean slab and the free adsorbate, so that a negative one means binding. It has no zero-point, thermal or spin–orbit term.", "method": "Plane-wave PAW DFT, with a dipole correction and Gaussian smearing of 0.2 eV, extrapolated to none. r²SCAN+rVV10 relaxed the slabs at a cutoff of 570 eV with a shifted 2×2 mesh, and their energies are single points with a shifted 3×3 mesh. rev-vdW-DF2 and vdW-DF2 each relaxed the lowest structure and its references again, with no search of its own (so a looser form may be lower in it) and with the slab scaled to its own lattice, at 510 eV (570 for vdW-DF2). The free adsorbate is in a box, at Γ with 0.01 eV of smearing. The DFT code's cutoffs are the middle of a smooth edge, and its single points have its search for lower electronic states. The slab's runs have no spin.", "slab": "The slab was cut from the bulk crystal, with 5 atomic layers. The lowest 2 are held at the bulk's places. Its cell has 40 Ni and 40 Si, and one adsorbate on one side, which is 0.89 per nm².", "search": "The learned potential PET-MAD with D3 and another learned potential proposed poses from 208 starts and 48 further moves. DFT took a few steps in 13 trials, and went on to relax 7. The search was for the whole molecule, and didn't look for its reactions, whose products may lie much lower. Starts were put in contact, so a barrier may lie between the gas and a structure here.", "known_errors": "This sort of face wasn't checked against measurements. On others r²SCAN+rVV10 mostly bound small adsorbates too strongly, with mean errors of 23% for atoms, radicals and CO on bare metals, 31% for other molecules there and 41% on bare conducting compounds. Against the RPA on its own structures, on Cu, Ru, Mo and TiN, r²SCAN+rVV10 bound molecules more strongly by 0.42 eV on average (44%, in 38 cases), and atoms and radicals by 0.45 eV (12%, in 17). rev-vdW-DF2 did so by 21% and 13%. In 70 random cases, two searches that were at least as thorough as this one differed by over 0.05 eV in five (by up to 1.2 eV, or about 50%), and in a sixth only one of them found a minimum with the molecule whole. So a lower structure is missed in a few per cent or more. In 25 cases, 1.3 to 2 times the area moved the energy by 0.02 eV on average (1%), and 0.19 at most. On ten metallic faces two more held layers moved CO's and O's energies by 0.06 eV on average (2%), and by 0.13 at most.", "notes": ["This five-layer slab takes a (1×2) distortion of up to 0.5 Å, which is calculated and not a measured one, and an adsorbate can change it.", "The energies count from a single molecule, but its vapour can be largely dimers or larger clusters, from which it would bind less strongly.", "The energies here count from a higher, metastable form."], "doubts": ["Some of these results are doubtful; see the notes after them."], "adsorption_energy_eV": {"r²SCAN+rVV10": -2.85, "rev-vdW-DF2": -2.53, "vdW-DF2": null}, "why_null": {"vdW-DF2": "It didn't keep this form in that functional. It is split into Cl2Ga (bonded to the surface's Ni and Si) and Cl (bonded to the surface's Si). Within the adsorbate 1 Ga–Cl bond opened."}, "agreement": "The 2 functionals agree on the sign. They span 0.32 eV, or 11% of r²SCAN+rVV10's value.", "lower_product_from_another_start": {"about": "So in r²SCAN+rVV10 the whole adsorbate is at best metastable. The barrier to this wasn't calculated and may be high, and other products may lie lower.", "binding": "It is split into Cl2Ga (bonded to the surface's Ni and Si) and Cl (bonded to the surface's Si). Within the adsorbate 1 Ga–Cl bond opened.", "energy_from_the_same_zero_eV": {"r²SCAN+rVV10": -3.02, "rev-vdW-DF2": null, "vdW-DF2": -2.05}, "why_null": {"rev-vdW-DF2": "In that functional the slab distorted far from the adsorbate, so its energy isn't that of binding alone."}}, "in_r²SCAN+rVV10": {"geometry": {"about": "A bond here is a distance within 0.4 Å of the sum of two covalent radii, or 0.3 Å with H.", "binding": "Its Ga is bonded to 1 Si of the surface; 1 of its Cl is bonded to 1 Ni of the surface; 1 of its Cl is bonded to 1 Si of the surface.", "bonds_to_the_surface": {"adsorbate Ga (which had bonds to 3 Cl) to surface Si": {"ang": [2.4], "bond_index_ICOBI": [0.86]}, "adsorbate Cl (which had bonds to 1 Ga) to surface Ni": {"ang": [2.33], "bond_index_ICOBI": [0.21]}, "adsorbate Cl (which had bonds to 1 Ga) to surface Si": {"ang": [2.21], "bond_index_ICOBI": [0.63]}}, "height_of_its_lowest_Cl_over_the_outermost_Ni_and_Si_ang": 2.04, "its_most_changed_bonds_free_and_adsorbed_ang": {"Ga–Cl": [[2.1, 2.493], [2.1, 2.301], [2.1, 2.139]]}, "angles_free_and_adsorbed_deg": {"at its bonded Ga": [[120.0, 120.0, 120.0], [88.1, 102.4, 107.3]]}, "largest_move_in_the_slab_but_for_H_ang": {"Ni": 0.19}, "shortest_distance_to_its_periodic_images_ang": 7.46}, "parts_of_the_energy_eV": {"straining_the_slab": 0.18, "straining_the_adsorbate": 2.4, "joining_the_two_in_those_shapes": -5.43}, "rVV10's_term_within_the_whole_eV": -0.44, "bader_charges_e": {"net_on_the_adsorbate's_atoms": -0.83, "at_its_closest_bonds_before_and_after": {"adsorbate Ga (which had bonds to 3 Cl)": [1.61, 1.06], "surface Ni": [-0.53, -0.27], "adsorbate Cl (which had bonds to 1 Ga)": [-0.54, -0.58], "surface Si": [0.27, 0.18]}}, "dipole_of_the_free_adsorbate_debye": 0.0, "work_function_clean_and_covered_eV": [4.81, 5.41], "d_band_centre_of_the_clean_site_from_the_fermi_level_eV": {"Ni": -1.97}, "vibrations": {"about": "Harmonic and unscaled. The slab is fixed but for atoms bonded to the adsorbate (unless 6.5 or more times as heavy as their partner), so some modes are partly the slab's. The zero-point change is with all of it fixed. The adsorbed list has only modes with over 12% of their kinetic energy on the adsorbate, so it may lack the Ga–Si and Si–Cl stretching against the surface, in which mostly the slab's lighter atom moves. Modes against the surface are rough, and those under 100 cm⁻¹ aren't listed.", "free_per_cm": [464, 464, 378, 138, 125, 125], "adsorbed_per_cm": [428, 394, 372, 276, 254, 215, 183, 173, 168, 147, 140, 110], "change_of_zero_point_energy_on_adsorption_eV": 0.02}, "other_relaxed_structures": [{"binding": "1 of its Cl is bonded to 1 Si of the surface; its Ga is bonded to 1 Si of the surface; 1 of its Cl is bonded to 1 Ni of the surface.", "closest_bonds": ["adsorbate Cl (which had bonds to 1 Ga) to surface Si, 2.19 Å", "adsorbate Ga (which had bonds to 3 Cl) to surface Si, 2.39 Å"], "energy_from_the_same_zero_eV": -2.78}, {"binding": "Its Ga is bonded to 1 Si of the surface; 2 of its Cl are each bonded to 1 Ni of the surface.", "closest_bonds": ["adsorbate Ga (which had bonds to 3 Cl) to surface Si, 2.38 Å", "adsorbate Cl (which had bonds to 1 Ga) to surface Ni, 2.38 Å"], "energy_from_the_same_zero_eV": -2.3}], "structure": {"about": "In Å, from the slab's nearest atom, with z along the outward normal.", "cell_ang": [[10.179, 0.0, 0.0], [0.0, 11.095, 0.0], [0.0, 0.0, 28.0]], "adsorbate": ["Ga -1.97 1.52 2.17", "Cl -2.09 2.24 4.19", "Cl 0.43 0.90 1.97", "Cl -2.47 -0.72 2.22"], "nearest_atoms_of_the_slab": ["Si 0.00 0.00 0.00", "Ni -1.73 -1.48 0.14", "Si -2.53 2.65 0.13", "Ni -4.23 -2.21 -0.16", "Si 2.53 2.78 -0.14", "Si -5.10 -0.01 -0.09", "Ni 0.95 1.67 -1.49", "Ni -1.57 1.07 -1.44", "Si -3.13 -0.60 -1.46", "Ni 0.88 -2.19 -0.17", "Si -2.44 -3.72 -0.08", "Ni 0.82 4.17 -0.08"]}}, "as_the_other_functionals_relaxed_it": {"rev-vdW-DF2": {"lattice_longer_by_percent": 0.9, "binding": "1 of its Cl is bonded to 1 Ni of the surface; 1 of its Cl is bonded to 1 Si of the surface; its Ga is bonded to 1 Si of the surface. Within the slab 4 Ni–Si bonds formed.", "bond_from_its_Cl_to_Ni_ang": 2.34, "clean_slab's_largest_move_from_r²SCAN+rVV10's_scaled_one_ang": 0.5}}, "orbital_levels_from_the_vacuum_eV": {"about": "An empty level within 1.2 eV of the vacuum is left out.", "r²SCAN+rVV10": {"free_adsorbate": {"highest_filled": -8.37, "lowest_empty": -2.71}}}, "notes_on_the_results": {"doubts": ["In rev-vdW-DF2 an atom of the slab far from the adsorbate moved by 0.5 Å, so that value may depend on the size of the cell, and compare two forms of the slab.", "It counts as whole, but has 1 Ga–Cl bond stretched by over 18%, and so has gone part of the way to a reaction."]}, "runs_below": "They are those on the slab with its adsorbate, and any that ran out of memory. The references' had like inputs, and are left out with their warnings. The first steps were stopped after six on purpose, which the DFT code can call a failure.", "run_times": ["relaxations with a learned potential, and not DFT (84 atoms): 21 s on one shared H100.", "search for poses with the learned potential PET-MAD-S 1.6.0 and D3 (84 atoms): 745 s on 16 vCPUs (AMD EPYC).", "r²SCAN+rVV10 first steps from several poses in the DFT code, 4 runs (84 atoms): 622 to 1,854 s each on 8 vCPUs (Intel Xeon).", "r²SCAN+rVV10 relaxation, 3 runs (84 atoms): 73 to 172 s each on 8 vCPUs (AMD EPYC, Intel Xeon).", "r²SCAN+rVV10 forces at displaced structures, for vibrations, in the DFT code (84 atoms): 6,637 s on 8 vCPUs (Intel Xeon).", "run in the DFT code that needed more memory: 879 s on 8 vCPUs (Intel Xeon).", "r²SCAN+rVV10 single point (84 atoms): 529 s on 16 vCPUs (Intel Xeon).", "r²SCAN+rVV10 single point, 3 runs (84 atoms): 331 to 888 s each on 8 vCPUs (AMD EPYC, Intel Xeon).", "rev-vdW-DF2 relaxation, 2 runs (84 atoms): 179 to 201 s each on 8 vCPUs (AMD EPYC, Intel Xeon).", "rev-vdW-DF2 single point, 2 runs (84 atoms): 120 to 588 s each on 8 vCPUs (Intel Xeon).", "vdW-DF2 relaxation, 2 runs (84 atoms): 160 to 304 s each on 8 vCPUs (AMD EPYC, Intel Xeon).", "vdW-DF2 single point, 2 runs (84 atoms): 104 to 175 s each on 8 vCPUs (AMD EPYC, Intel Xeon)."]}